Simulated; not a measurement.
{"formula": "MnRhCu14", "space_group": "Amm2", "property": "orbital make-up of the electronic states", "method": {"name": "r²SCAN, with Löwdin's projections of the states", "program": "our DFT code", "known_error": "In our tests on 61 crystals, our DFT code and VASP agreed within 0.05 eV on a centre and 1 point on a share nine times in ten, but another choice of orbitals often changes a share by 10 to 60% of itself, and typically moves a centre by 0.1 eV, or by 0.3 for an early metal's d and 0.7 for a metal's p."}, "notes": ["Our DFT code projects the states on free atoms' orbitals, made orthogonal by Löwdin's method, and our own script averages over energy, so counts and shares are approximate.", "A shell's centre is the mean energy of the middle 80% of its filled states, over all its element's atoms, and its marks are the means around their 10% and 90% points. Its count includes its share of the bonds, so a formally empty shell has one too.", "Energies are from the Fermi level, and states are counted down to −12 eV. A shell may have gaps between its marks, so its centre is a mean and needn't be a level. Weight in a distant band can pull a mark far out, and the centre too.", "Densities of states are of both spins, and are converged to about 5%, except beside narrow peaks and in dips. Those at the Fermi level are averaged over about 0.1 eV, so beside a steep edge they take in its tail.", "The remaining notes are on the crystal's structure and ground state.", "r²SCAN can give a metal moments that are too large, or that the real one lacks, and can choose the wrong order."], "caution": "Some of these results are doubtful; see the notes after them.", "structure": {"cell": {"a": 8.377, "b": 5.088, "c": 8.888}, "sites": [["Mn", "2a", 0, 0, 0], ["Rh", "2a", 0, 0, 0.4987], ["Cu", "2b", 0.5, 0, 0.1663], ["Cu", "2b", 0.5, 0, 0.6668], ["Cu", "4c", 0.2522, 0, 0.33], ["Cu", "4c", 0.2524, 0, 0.8302], ["Cu", "4d", 0, 0.2493, 0.7481], ["Cu", "4e", 0.5, 0.2496, 0.9148], ["Cu", "8f", 0.2567, 0.2502, 0.0819]], "relaxed_in": "r²SCAN", "starting_structure": "a calculated one from the Alexandria database"}, "values": {"filled_shells": {"Mn 3d": {"electrons_per_atom": 5.6, "centre_eV": -3.22, "lower_mark_eV": -5.1, "upper_mark_eV": -1.3}, "Rh 4d": {"electrons_per_atom": 8.7, "centre_eV": -2.49, "lower_mark_eV": -5.0, "upper_mark_eV": -0.7}, "Cu 3d": {"electrons_per_atom": 9.8, "centre_eV": -2.96, "lower_mark_eV": -4.5, "upper_mark_eV": -1.7}}, "states_at_the_fermi_level_per_eV_per_atom": 0.33, "mean_states_per_eV_per_atom_in_ranges_from_the_fermi_level": {"−1.5 to 0 eV": 0.61, "−0.3 to 0 eV": 0.37, "0 to 0.3 eV": 0.3, "0 to 1.5 eV": 0.33}, "shares_at_the_fermi_level_percent": {"Cu 3d": 28, "Rh 4d": 11, "Mn 3d": 5, "the rest": 56}, "states_at_the_fermi_level_per_eV_per_atom_of_its_element": {"Mn 3d": 0.28, "Rh 4d": 0.57, "Cu 3d": 0.11}}, "ground_state": {"method": "r²SCAN", "program": "our DFT code", "energy_above_hull_meV_per_atom": 40, "magnetic_order": "antiferromagnetic"}, "notes_on_the_results": {"notes": ["Within 1.5 eV of the Fermi level the density of states, per eV and atom and averaged over about 0.1 eV, is highest (1.14) at the lower end of that range. Within 1.5 eV of the Fermi level it is lowest (0.26) at +0.40 eV.", "The rest of the states lies in shells that aren't named, such as most elements' outer s, or in no orbital, as between the atoms. At the Fermi level it is so large that the named shells are a poor description. Most metals' empty p shells aren't projected on, so their neighbours' counts and shares take in part of that weight."]}, "run_times": {"this_property": ["Our DFT code, r²SCAN single point with density of states (32 atoms, 7×7×7 k-mesh, 14×14×14 k-mesh for the density of states, spin-polarised): 38 min on 16 vCPUs (Intel Xeon)."]}}